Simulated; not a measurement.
{"formula": "Nb3PN", "space_group": "Cmcm", "property": "electric field gradients and quadrupole couplings", "method": {"name": "r²SCAN", "program": "dft", "known_error": "In our tests on 74 crystals, 83 quadrupole couplings of various elements lay typically 10% from the measured ones, and within 25% four times in five, though small ones can be far off."}, "notes": ["The gradients are for atoms at rest. Vzz is the tensor's principal value of largest size. A coupling is the size of eQVzz/h, for the isotope's tabulated quadrupole moment Q (Stone, IAEA, INDC(NDS)-0833, 2021). A site's number counts its element's sites in the structure's order."], "caution": "Some of these results are doubtful; see the notes after them.", "values": {"sites": {"Nb1": {"Vzz_1e21_V_per_m2": -8.45, "asymmetry": 0.9, "Vzz_axis": "along c", "isotope": "93Nb", "quadrupole_coupling_size_MHz": 65.4, "highest_NQR_line_MHz": 10.2}, "Nb2": {"Vzz_1e21_V_per_m2": 3.31, "asymmetry": 0.94, "Vzz_axis": "at 50° to its shortest bond (to N)", "isotope": "93Nb", "quadrupole_coupling_size_MHz": 25.6, "highest_NQR_line_MHz": 3.94}, "P": {"Vzz_1e21_V_per_m2": -2.0, "asymmetry": 0.21}, "N": {"Vzz_1e21_V_per_m2": -1.45, "asymmetry": 0.91, "isotope": "14N", "quadrupole_coupling_size_MHz": 0.715, "highest_NQR_line_MHz": 0.698}}}, "structure": {"cell": {"a": 3.322, "b": 10.471, "c": 7.931}, "sites": [["Nb", "4c", 0, 0.0738, 0.25], ["Nb", "8f", 0, 0.3624, 0.0549], ["P", "4c", 0, 0.7505, 0.25], ["N", "4a", 0, 0, 0]], "relaxed_in": "r²SCAN", "starting_structure": "a calculated one from the Open Quantum Materials Database"}, "ground_state": {"method": "r²SCAN", "program": "dft", "energy_above_hull_meV_per_atom": 48, "magnetic_order": "none"}, "notes_on_the_results": {"notes": ["By Löwdin's projections, Nb1's d orbitals hold 4.22 electrons, and dxy + dx²−y² − (dxz + dyz)/2 − dz² is +0.13, with z along the axis of Vzz; Nb2's d orbitals hold 4.30 electrons, and dxy + dx²−y² − (dxz + dyz)/2 − dz² is +0.18, with z along the axis of Vzz. These counts move charge from anions to cations, so they compare only between sites with like neighbours, and to about 0.03 electron. A positive imbalance makes Vzz more positive, but uneven p orbitals, which aren't counted, often outweigh it.", "At P and N, a coarser mesh of k-points may change the gradient by up to a quarter, or by 0.04 × 10²¹ V/m² where it is small.", "Where the asymmetry is near 1, Vzz's sign and axis say little."]}, "run_times": {"this_property": ["r²SCAN single point with electric field gradients, 2 runs (10 atoms): 12 s (1,280 k-points) and 16 s (2,880 k-points) on 16 vCPUs (AMD EPYC).", "r²SCAN single point (10 atoms, 600 k-points): 25 s on 4 vCPUs (AMD EPYC).", "Together these used 9.1 vCPU-minutes."]}}